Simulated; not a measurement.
{"formula": "La2PdAu3Ga4", "space_group": "P-4m2", "property": "orbital make-up of the electronic states", "method": {"name": "r²SCAN, with Löwdin's projections of the states", "program": "our DFT code", "known_error": "In our tests on 61 crystals, our DFT code and VASP agreed within 0.05 eV on a centre and 1 point on a share nine times in ten, but another choice of orbitals often changes a share by 10 to 60% of itself, and typically moves a centre by 0.1 eV, or by 0.3 for an early metal's d and 0.7 for a metal's p."}, "notes": ["Our DFT code projects the states on free atoms' orbitals, made orthogonal by Löwdin's method, and our own script averages over energy, so counts and shares are approximate.", "A shell's centre is the mean energy of the middle 80% of its filled states, over all its element's atoms, and its marks are the means around their 10% and 90% points. Its count includes its share of the bonds, so a formally empty shell has one too.", "Energies are from the Fermi level, and states are counted down to −12 eV, or −17 for La 5d, Ga 4s and Ga 4p. A shell may have gaps between its marks, so its centre is a mean and needn't be a level. Weight in a distant band can pull a mark far out, and the centre too.", "Densities of states are of both spins, and are converged to about 5%, except beside narrow peaks and in dips. Those at the Fermi level are averaged over about 0.1 eV, so beside a steep edge they take in its tail.", "The rest of the states lies in shells that aren't named, such as most elements' outer s, or in no orbital, as between the atoms. Most metals' empty p shells aren't projected on, so their neighbours' counts and shares take in part of that weight.", "The d shell of La is wide enough to take in part of the neighbours' states, so its weight in the filled states and at the Fermi level can be too high.", "The f shell of La is empty in the free atom, so its count is mixed in from other states, and its weight in the filled states and at the Fermi level depends much on the projection.", "These states are calculated without spin–orbit coupling, which would split Au 5d."], "structure": {"cell": {"a": 4.444, "c": 10.389}, "sites": [["La", "2g", 0, 0.5, 0.2506], ["Pd", "1a", 0, 0, 0], ["Au", "1b", 0.5, 0.5, 0], ["Au", "2g", 0, 0.5, 0.6322], ["Ga", "1c", 0.5, 0.5, 0.5], ["Ga", "1d", 0, 0, 0.5], ["Ga", "2g", 0, 0.5, 0.8768]], "relaxed_in": "r²SCAN", "starting_structure": "a calculated one from the Alexandria database"}, "values": {"filled_shells": {"La 5d": {"electrons_per_atom": 2.1, "centre_eV": -2.5, "lower_mark_eV": -7.1, "upper_mark_eV": -0.3}, "La 4f": {"electrons_per_atom": 0.2, "centre_eV": -1.95, "lower_mark_eV": -5.6, "upper_mark_eV": -0.2}, "Pd 4d": {"electrons_per_atom": 9.3, "centre_eV": -3.17, "lower_mark_eV": -4.5, "upper_mark_eV": -1.9}, "Au 5d": {"electrons_per_atom": 9.5, "centre_eV": -5.29, "lower_mark_eV": -6.3, "upper_mark_eV": -4.0}, "Ga 4s": {"electrons_per_atom": 1.2, "centre_eV": -6.58, "lower_mark_eV": -9.0, "upper_mark_eV": -1.8}, "Ga 4p": {"electrons_per_atom": 2.3, "centre_eV": -2.99, "lower_mark_eV": -6.6, "upper_mark_eV": -0.4}}, "states_at_the_fermi_level_per_eV_per_atom": 0.49, "mean_states_per_eV_per_atom_in_ranges_from_the_fermi_level": {"−1.5 to 0 eV": 0.52, "−0.3 to 0 eV": 0.49, "0 to 0.3 eV": 0.55, "0 to 1.5 eV": 0.43}, "shares_at_the_fermi_level_percent": {"Ga 4p": 39, "La 5d": 35, "Au 5d": 7, "Pd 4d": 6, "La 4f": 4, "Ga 4s": 3, "the rest": 7}, "states_at_the_fermi_level_per_eV_per_atom_of_its_element": {"La 5d": 0.85, "La 4f": 0.087, "Pd 4d": 0.27, "Au 5d": 0.11, "Ga 4s": 0.042, "Ga 4p": 0.48}}, "ground_state": {"method": "r²SCAN", "program": "our DFT code", "energy_above_hull_meV_per_atom": 1, "magnetic_order": "none"}, "notes_on_the_results": {"notes": ["Within 1.5 eV of the Fermi level the density of states, per eV and atom and averaged over about 0.1 eV, is highest (0.62) at −0.80 eV. Within 1.5 eV of the Fermi level it is lowest (0.35) at +1.35 eV."]}, "run_times": {"this_property": ["Our DFT code, r²SCAN single point with density of states (10 atoms, 256 k-points, 1,575-point k-mesh for the density of states): 33 s on 16 vCPUs (AMD EPYC)."]}}